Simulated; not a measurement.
{"formula": "NaInBr4", "space_group": "P2_12_12_1", "property": "electronic permittivity and Born charges", "method": {"name": "HSE06 perturbation theory, with the ions held, on the structure from r²SCAN+rVV10", "program": "dft", "known_error": "In our tests of HSE06 on 19 crystals without moments, the electronic permittivity was typically 2% from the measured one, and at worst 35% too low."}, "notes": ["The indices and the reflectance, at normal incidence, hold well below the gap and above the vibrations, and the polarisability is by Clausius and Mossotti's relation. A single permittivity is a mean over directions, and the single index and the reflectance follow from the mean electronic permittivity. The principal indices are listed lowest first, and the birefringence is their spread.", "Tensors have x along a and y in the plane of a and b, and a Born tensor is that of the atom at its site's listed position, with a row for each direction of the field. An element's sites are numbered in the structure's order.", "The structure's stability wasn't tested in HSE06.", "The remaining notes are on the crystal's structure and ground state.", "The gap of a halide in r²SCAN+rVV10 is typically 25 to 35% too narrow, by our tests."], "caution": "Some of these results are doubtful; see the notes after them.", "structure": {"cell": {"a": 6.72, "b": 10.336, "c": 10.827}, "sites": [["Na", "4a", 0.0565, 0.0328, 0.145], ["In", "4a", 0.0289, 0.7431, 0.7867], ["Br", "4a", 0.1478, 0.5491, 0.9069], ["Br", "4a", 0.1527, 0.7529, 0.2086], ["Br", "4a", 0.1772, 0.9458, 0.8835], ["Br", "4a", 0.1876, 0.7427, 0.576]], "relaxed_in": "r²SCAN+rVV10", "starting_structure": "a measured one from the Crystallography Open Database"}, "values": {"electronic_permittivity": 3.18, "refractive_index": 1.78, "principal_refractive_indices": [1.77, 1.788, 1.794], "birefringence": 0.023, "reflectance_below_the_gap": 0.079, "electronic_polarisability_Å3_per_formula_unit": 18.9, "electronic_permittivity_tensor": [[3.22, 0, 0], [0, 3.2, 0], [0, 0, 3.13]], "born_charges_e": [{"site": "Na", "mean": 1.25, "tensor": [[1.29, -0.14, 0.04], [0.08, 1.28, 0.2], [0.02, 0.03, 1.17]]}, {"site": "In", "mean": 2.71, "tensor": [[2.74, 0.05, -0.04], [0.11, 2.77, -0.04], [-0.03, -0.02, 2.61]]}, {"site": "Br1", "mean": -0.95, "tensor": [[-0.92, 0.19, -0.11], [0.27, -1.17, 0.21], [-0.17, 0.31, -0.75]]}, {"site": "Br2", "mean": -0.99, "tensor": [[-1.55, -0.02, 0], [-0.04, -0.82, 0.11], [0, 0.14, -0.6]]}, {"site": "Br3", "mean": -1.01, "tensor": [[-0.74, -0.15, 0], [-0.22, -1.27, -0.28], [-0.02, -0.35, -1.02]]}, {"site": "Br4", "mean": -1.0, "tensor": [[-0.83, -0.14, 0.21], [-0.13, -0.78, -0.1], [0.28, -0.07, -1.4]]}]}, "ground_state": {"method": "r²SCAN+rVV10", "program": "dft", "energy_above_hull_meV_per_atom": 35, "magnetic_order": "none"}, "notes_on_the_results": {"notes": ["Those differ slightly, which adds to the error of any difference between the runs, and can by itself fail a check.", "The field's k-mesh was a little too coarse. So HSE06's response is corrected by two thirds of the change that r²SCAN shows from that mesh to a converged one, since HSE06's electronic permittivity changed by about that share in our tests. Uncorrected, the mean electronic permittivity is 3.14."]}, "run_times": {"this_property": ["HSE06 single point (24 atoms, 4 k-points): 24 s on 16 vCPUs (AMD EPYC).", "HSE06 DFPT permittivity and Born charges with their ground state (24 atoms, 4 k-points): 12 min on 32 vCPUs (Intel Xeon).", "r²SCAN DFPT permittivity and Born charges with their ground state (24 atoms, 4 k-points): 71 s on 16 vCPUs (AMD EPYC).", "r²SCAN DFPT permittivity and Born charges with their ground state (24 atoms, 16 k-points, further k-points of its own for the field's response): 29 s on 16 vCPUs (AMD EPYC).", "Together these used 6.8 vCPU-hours."]}}